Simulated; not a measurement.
{"formula": "HfMoGe", "space_group": "Pnma", "property": "core-level shift in X-ray photoemission", "of": {"line": "Mo 3d", "reference": "molybdenum, in space group 229"}, "method": {"name": "r²SCAN without spin–orbit coupling, with a core electron lifted to the Fermi level on one atom in a supercell of 48 atoms, and the valence electrons relaxed (ΔSCF). Our own script subtracts the reference crystal's result", "program": "VASP 6.6.1", "known_error": "In our tests on 43 lines of metals it missed the measured shifts by 0.3 eV on average, and Pd's and Pt's in intermetallics were about 0.6 too high."}, "notes": ["A positive shift is a higher binding energy than the reference's. The initial-state part is from the level's depth in the ground state, and the screening part is positive where the hole is screened less well than in the reference. Satellites, vibrations and surfaces are left out.", "The level's depth is from the crystal's own cell, and the screening part from two runs of the supercell with the same settings, with the hole and without. There the hole's atom is a species of its own, and the others may have softer PAW files.", "The reference was calculated at its measured structure."], "structure": {"cell": {"a": 6.971, "b": 3.535, "c": 8.313}, "sites": [["Hf", "4c", 0.0492, 0.25, 0.1669], ["Mo", "4c", 0.1316, 0.25, 0.5619], ["Ge", "4c", 0.2515, 0.25, 0.8618]], "relaxed_in": "r²SCAN", "starting_structure": "a calculated one from the Materials Project"}, "values": {"binding_energy_from_the_fermi_level_eV": 227.73, "binding_energy_shift_eV": -0.17, "initial_state_part_eV": -0.04, "screening_part_eV": -0.13, "counted_from": "the Fermi level", "reference_counted_from": "the Fermi level"}, "ground_state": {"method": "r²SCAN", "program": "our DFT code", "energy_above_hull_meV_per_atom": 0, "magnetic_order": "none"}, "run_times": {"this_property": ["VASP, r²SCAN ground state with its core levels, 2 runs: 26 s (1 atom, 24×24×24 k-mesh) and 4.0 min (12 atoms, 400 k-points) on 16 vCPUs (AMD EPYC).", "VASP, r²SCAN ΔSCF core-level binding energy from a ground state and a core-hole run, 2 runs: 4.3 min (27 atoms, 4×4×4 k-mesh) and 20 min (48 atoms, 32 k-points) on 16 vCPUs (AMD EPYC).", "Together these used 7.6 vCPU-hours.", "Its runs, timed or not, include those on its reference."]}}